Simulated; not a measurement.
{"formula": "Ba8PtAu4", "space_group": "R-3m", "property": "electric field gradients and quadrupole couplings", "method": {"name": "r²SCAN", "program": "dft", "known_error": "These runs use's own PAW data, which differ from the ground state's."}, "notes": ["The gradients are for atoms at rest. Vzz is the tensor's principal value of largest size. A coupling is the size of eQVzz/h, for the isotope's tabulated quadrupole moment Q (Stone, IAEA, INDC(NDS)-0833, 2021). A site's number counts its element's sites in the structure's order.", "Spin–orbit coupling is left out, which can move the gradients at and beside Pt and Au. In our tests it moved some heavy elements' by next to nothing, and Bi's in Bi₂Se₃ by over half.", "We haven't compared a gradient at Pt with measurement, so the known error doesn't cover it."], "caution": "Some of these results are doubtful; see the notes after them.", "structure": {"cell": {"a": 9.374, "c": 22.762}, "sites": [["Ba", "6c", 0, 0, 0.2438], ["Ba", "18h", 0.1589, 0.8411, 0.0828], ["Pt", "3a", 0, 0, 0], ["Au", "3b", 0, 0, 0.5], ["Au", "9d", 0.5, 0, 0.5]], "relaxed_in": "r²SCAN", "starting_structure": "a calculated one from the Alexandria database"}, "values": {"sites": {"Ba1": {"Vzz_1e21_V_per_m2": -1.23, "asymmetry": 0.0, "isotope": "137Ba", "quadrupole_coupling_size_MHz": 7.03, "highest_NQR_line_MHz": 3.51}, "Ba2": {"Vzz_1e21_V_per_m2": -5.0, "asymmetry": 0.28, "isotope": "137Ba", "quadrupole_coupling_size_MHz": 28.5, "highest_NQR_line_MHz": 14.4}, "Pt": {"Vzz_1e21_V_per_m2": -2.59, "asymmetry": 0.0}, "Au1": {"Vzz_1e21_V_per_m2": 2.52, "asymmetry": 0.0, "Vzz_axis": "along c", "isotope": "197Au", "quadrupole_coupling_size_MHz": 33.3, "highest_NQR_line_MHz": 16.6}, "Au2": {"Vzz_1e21_V_per_m2": 5.97, "asymmetry": 0.7, "Vzz_axis": "at 29° to its shortest bond (to Ba)", "isotope": "197Au", "quadrupole_coupling_size_MHz": 79.0, "highest_NQR_line_MHz": 42.6}}}, "ground_state": {"method": "r²SCAN", "program": "dft", "energy_above_hull_meV_per_atom": 22, "magnetic_order": "none"}, "notes_on_the_results": {"notes": ["At Au1, a coarser mesh of k-points changes the gradient by 15%.", "By Löwdin's projections in the DFT code, Au1's d orbitals hold 9.76 electrons, and dxy + dx²−y² − (dxz + dyz)/2 − dz² is 0.00, with z along the axis of Vzz; Au2's d orbitals hold 9.69 electrons, and dxy + dx²−y² − (dxz + dyz)/2 − dz² is +0.01, with z along the axis of Vzz. These counts move charge from anions to cations, so they compare only between sites with like neighbours, and to about 0.03 electron. A positive imbalance makes Vzz more positive, but uneven p orbitals, which aren't counted, often outweigh it.", "The gradient at Pt is what is left of large parts that cancel.", "The gradient at Au1 and Au2 is less sure than the known error says. Those of linear gold(I) were 11 to 38% too small, and those of square-planar gold(III) up to 1.9 mm/s off, most of all where the measured one is near zero.", "At Ba1, Ba2 and Pt, a coarser mesh of k-points may change the gradient by up to a quarter, or by 0.04 × 10²¹ V/m² where it is small."]}, "run_times": {"this_property": ["r²SCAN single point with electric field gradients (13 atoms, 7×7×7 k-mesh): 2.2 min on 4 vCPUs (Intel Xeon).", "r²SCAN single point with electric field gradients on a coarser k-mesh as a check (13 atoms, 196 k-points): 2.1 min on 4 vCPUs (Intel Xeon).", "r²SCAN single point (13 atoms, 196 k-points): 14 s on 16 vCPUs (AMD EPYC).", "Together these used 21 vCPU-minutes."]}}